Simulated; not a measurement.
{"property": "adsorption energy", "adsorbate": "C2H6", "adsorbate_name": "ethane", "adsorbate_formula": "C2H6", "surface": "bare RuAl(110)", "series": ["Adsorption of ethyl compounds, EtX, on bare RuAl(110), changing the head group X", "Adsorption of C2H6 on bare silicides and aluminides, changing the compound"], "definition": "The energy of the slab with one adsorbate, less those of the relaxed clean slab and the free adsorbate, so that a negative one means binding. It has no zero-point, thermal or spin–orbit term.", "method": "Plane-wave PAW DFT, with a dipole correction and Gaussian smearing of 0.2 eV, extrapolated to none. r²SCAN+rVV10 relaxed the slabs at a cutoff of 570 eV with a shifted 2×2 mesh, and their energies are single points with a Γ-centred 3×3 mesh. rev-vdW-DF2 and vdW-DF2 each relaxed the lowest structure and its references again, with no search of its own (so a looser form may be lower in it) and with the slab scaled to its own lattice, at 510 eV (570 for vdW-DF2). The free adsorbate is in a box, at Γ with 0.01 eV of smearing. The DFT code's cutoffs are the middle of a smooth edge, and its single points have its search for lower electronic states. The slab's runs have no spin, though r²SCAN+rVV10 would lower the clean one's free energy at this smearing by 0.04 eV by making it magnetic, which is probably an artefact.", "slab": "The slab was cut from the bulk crystal, with 4 atomic layers. The lowest 2 are held at the bulk's places. Its cell has 32 Ru and 32 Al, and one adsorbate on one side, which is 1.00 per nm².", "search": "The learned potential PET-MAD with D3 and another learned potential proposed poses from 240 starts and 48 further moves. DFT took a few steps in 10 trials, and went on to relax 3. The search was for the whole molecule, and didn't look for its reactions, whose products may lie much lower. Starts were put in contact, so a barrier may lie between the gas and a structure here.", "known_errors": "Against 16 measured energies of NH₃ and small organic molecules on Cu, Ag, Au and Pt, r²SCAN+rVV10 failed our check. It missed them by 0.22 eV on average (31% of their mean), always binding too strongly, and changes between like cases by 0.22 eV (42%). The other methods' errors in the energies were 11% in rev-vdW-DF2, 34% in vdW-DF2 and 55% in RPBE (4 cases). Against the RPA on its own structures, on Cu, Ru, Mo and TiN, r²SCAN+rVV10 bound molecules more strongly by 0.42 eV on average (44%, in 38 cases), and atoms and radicals by 0.45 eV (12%, in 17). rev-vdW-DF2 did so by 21% and 13%. In 70 random cases, two searches that were at least as thorough as this one differed by over 0.05 eV in five (by up to 1.2 eV, or about 50%), and in a sixth only one of them found a minimum with the molecule whole. So a lower structure is missed in a few per cent or more. In 25 cases, 1.3 to 2 times the area moved the energy by 0.02 eV on average (1%), and 0.19 at most. On ten metallic faces two more held layers moved CO's and O's energies by 0.06 eV on average (2%), and by 0.13 at most.", "adsorption_energy_eV": {"r²SCAN+rVV10": -0.45, "rev-vdW-DF2": -0.37, "vdW-DF2": -0.26}, "agreement": "The 3 functionals agree on the sign. They span 0.19 eV, or 42% of r²SCAN+rVV10's value.", "in_r²SCAN+rVV10": {"geometry": {"about": "A bond here is a distance within 0.4 Å of the sum of two covalent radii, or 0.3 Å with H, and a partial one within about 0.7 Å.", "binding": "Its H is near enough to the surface's Ru for a long or partial bond.", "bonds_to_the_surface": {"adsorbate H (which had bonds to 1 C) to surface Ru": {"ang": [2.17], "bond_index_ICOBI": [0.04]}}, "height_of_its_lowest_C_over_the_outermost_Al_and_Ru_ang": 3.06, "its_most_changed_bonds_free_and_adsorbed_ang": {"C–H": [[1.091, 1.115], [1.091, 1.115], [1.091, 1.092], [1.091, 1.092]], "C–C": [[1.522, 1.515]]}, "largest_move_in_the_slab_but_for_H_ang": {"Al": 0.04}, "shortest_distance_to_its_periodic_images_ang": 7.22}, "parts_of_the_energy_eV": {"straining_the_slab": 0.01, "straining_the_adsorbate": 0.03, "joining_the_two_in_those_shapes": -0.49}, "rVV10's_term_within_the_whole_eV": -0.23, "bader_charges_e": {"net_on_the_adsorbate's_atoms": -0.01, "at_its_closest_bonds_before_and_after": {"adsorbate H (which had bonds to 1 C)": [-0.02, -0.06], "surface Ru": [-1.84, -1.79]}}, "dipole_of_the_free_adsorbate_debye": 0.0, "work_function_clean_and_covered_eV": [4.82, 4.34], "d_band_centre_of_the_clean_site_from_the_fermi_level_eV": {"Ru": -0.92}, "other_relaxed_structures": [{"binding": "1 of its H is bonded to 1 Ru of the surface.", "closest_bonds": ["adsorbate H (which had bonds to 1 C) to surface Ru, 2.03 Å"], "energy_from_the_same_zero_eV": -0.4}], "structure": {"about": "In Å, from the slab's nearest atom, with z along the outward normal.", "cell_ang": [[11.907, 0.0, 0.0], [-5.954, 8.42, 0.0], [0.0, 0.0, 27.0]], "adsorbate": ["C 0.75 -0.21 3.03", "C 2.20 0.21 3.03", "H 0.62 -1.29 3.01", "H 0.21 0.22 2.15", "H 0.22 0.18 3.90", "H 2.75 -0.22 2.16", "H 2.73 -0.18 3.91", "H 2.33 1.29 3.01"], "nearest_atoms_of_the_slab": ["Ru 0.00 0.00 0.00", "Ru 2.96 0.00 0.00", "Al 1.48 2.12 -0.06", "Al 1.48 -2.13 -0.06", "Al -1.49 2.10 -0.03", "Al 4.46 -2.10 -0.03", "Al -1.49 -2.10 -0.04", "Al 4.46 2.10 -0.04", "Ru -3.00 0.00 -0.03", "Ru 5.96 0.00 -0.03"]}}, "as_the_other_functionals_relaxed_it": {"rev-vdW-DF2": {"lattice_longer_by_percent": 0.5, "distance_from_its_H_to_Ru_ang": 2.23}, "vdW-DF2": {"lattice_longer_by_percent": 2.7, "binding": "No atom of it is within bonding distance of the surface, and it has no ordinary hydrogen bond.", "distance_from_its_H_to_Ru_ang": 2.52}}, "orbital_levels_from_the_vacuum_eV": {"about": "An empty level within 1.2 eV of the vacuum is left out.", "r²SCAN+rVV10": {"free_adsorbate": {"highest_filled": -8.42}}}, "runs_below": "They are those on the slab with its adsorbate, and any that ran out of memory. The references' had like inputs, and are left out with their warnings. The first steps were stopped after six on purpose, which the DFT code can call a failure.", "run_times": ["relaxations with a learned potential, and not DFT (72 atoms): 10 s on one shared H100.", "search for poses with the learned potential PET-MAD-S 1.6.0 and D3 (72 atoms): 567 s on 16 vCPUs (Intel Xeon).", "r²SCAN+rVV10 first steps from several poses in the DFT code, 3 runs (72 atoms): 391 to 1,050 s each on 8 vCPUs (AMD EPYC, Intel Xeon).", "r²SCAN+rVV10 relaxation, 3 runs (72 atoms): 52 to 493 s each on 8 vCPUs (AMD EPYC, Intel Xeon).", "r²SCAN+rVV10 single point, 2 runs (72 atoms): 255 to 435 s each on 8 vCPUs (AMD EPYC).", "rev-vdW-DF2 relaxation (72 atoms): 174 s on 8 vCPUs (Intel Xeon).", "rev-vdW-DF2 single point (72 atoms): 94 s on 8 vCPUs (Intel Xeon).", "vdW-DF2 relaxation (72 atoms): 269 s on 8 vCPUs (Intel Xeon).", "vdW-DF2 single point (72 atoms): 71 s on 8 vCPUs (AMD EPYC)."]}